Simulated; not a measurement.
{"formula": "Ca3BN3", "space_group": "P4/mmm", "property": "electronic permittivity and Born charges", "method": {"name": "HSE06 perturbation theory, with the ions held, on the structure from r²SCAN", "program": "dft", "known_error": "In our tests of HSE06 on 19 crystals without moments, the electronic permittivity was typically 2% from the measured one, and at worst 35% too low."}, "notes": ["The indices and the reflectance, at normal incidence, hold well below the gap and above the vibrations, and the polarisability is by Clausius and Mossotti's relation. A single permittivity is a mean over directions, and the single index and the reflectance follow from the mean electronic permittivity. The principal indices are listed lowest first, and the birefringence is their spread.", "Tensors have x along a and y in the plane of a and b, and a Born tensor is that of the atom at its site's listed position, with a row for each direction of the field. An element's sites are numbered in the structure's order.", "The structure's stability wasn't tested in HSE06."], "caution": "Some of these results are doubtful; see the notes after them.", "structure": {"cell": {"a": 3.547, "c": 8.108}, "sites": [["Ca", "1a", 0, 0, 0], ["Ca", "2h", 0.5, 0.5, 0.2771], ["B", "1b", 0, 0, 0.5], ["N", "1c", 0.5, 0.5, 0], ["N", "2g", 0, 0, 0.334]], "relaxed_in": "r²SCAN", "starting_structure": "a measured one from the Crystallography Open Database"}, "values": {"electronic_permittivity": 4.53, "refractive_index": 2.13, "principal_refractive_indices": [2.017, 2.017, 2.334], "birefringence": 0.317, "reflectance_below_the_gap": 0.13, "electronic_polarisability_Å3_per_formula_unit": 13.2, "electronic_permittivity_tensor": [[4.07, 0, 0], [0, 4.07, 0], [0, 0, 5.45]], "born_charges_e": [{"site": "Ca1", "mean": 2.31, "tensor": [[2.38, 0, 0], [0, 2.38, 0], [0, 0, 2.18]]}, {"site": "Ca2", "mean": 2.26, "tensor": [[2.19, 0, 0], [0, 2.19, 0], [0, 0, 2.4]]}, {"site": "B", "mean": 0.99, "tensor": [[-0.21, 0, 0], [0, -0.21, 0], [0, 0, 3.4]]}, {"site": "N1", "mean": -3.29, "tensor": [[-3.07, 0, 0], [0, -3.07, 0], [0, 0, -3.73]]}, {"site": "N2", "mean": -2.27, "tensor": [[-1.74, 0, 0], [0, -1.74, 0], [0, 0, -3.33]]}]}, "ground_state": {"method": "r²SCAN", "program": "dft", "energy_above_hull_meV_per_atom": 0, "magnetic_order": "none"}, "notes_on_the_results": {"notes": ["Where the gap without exact exchange is narrow or closed, as it is here, HSE06's electronic permittivity can be far off.", "The remaining notes are on the crystal's structure and ground state.", "At its size, the gap in r²SCAN is typically 20 to 40% too narrow, by our tests, and can be under half the real one."]}, "run_times": {"this_property": ["HSE06 single point (7 atoms, 72 k-points): 12 s on 16 vCPUs (AMD EPYC).", "HSE06 DFPT permittivity and Born charges with their ground state, 2 runs (7 atoms): 5.8 min (72 k-points) and 11 min (432 k-points) on 16 vCPUs.", "Together these used 4.5 vCPU-hours."]}}